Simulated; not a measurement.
{"material": "amorphous SiO₂/largely crystalline HfO₂ with an oxide layer of 50% Ce and 50% Sn", "family": "dipole layers between amorphous silica and largely crystalline hafnia", "design": {"dopant": "Sn", "codopant": "Ce", "share": 50}, "added_cations_1e14_per_cm2": {"Ce": 3.63, "Sn": 3.63}, "method": "Learned potentials made this structure. NEP89 quenched the two films, and PET-MAD relaxed them, and then, with every mass set to 25 u, melted the middle of the stack at 5000 K, held it at 3200 K for 4.5 ps, cooled it to 1400 K in 9 ps and then to 100 K, and relaxed it. r²SCAN at 500 eV (PAW, Γ point, dipole correction) then relaxed it for up to 12 steps, towards 0.12 eV/Å. Atoms tagged 0 stayed where the potentials put them, and those tagged 2 moved as one body. The undoped stacks' and crystalline oxides' values were calculated beforehand in the DFT code, with the same PAW files. A threshold shift is the vacuum step of a blank, which is the same stack with a layer of HfO₂, less this stack's.", "check_against_measurements": "This method missed its check: for six elements, differences between mean shifts were 0.32 V off, where 0.25 was allowed and predicting no change gives 0.44. That supports a large change's direction, and not its size. The other quantities are unchecked. No measured shift was compared for Ce. No measured shift was compared for Sn.", "limits": "There is no silicon channel, gate metal or fixed charge, and the layer was put at the interface by hand. The potentials have no explicit long-range electrostatics. PET-MAD's energies favour large dipoles more than r²SCAN's do, so it probably exaggerates differences between layers. The slab's free faces can set its gap. The melt's height is fixed by an assumed volume for each oxide, which the added thickness mostly repeats.", "note": "This is one small glass. Its step scatters from glass to glass by 0.6 to 1.2 V, depending on the layer, so only the mean of many is a prediction. A state's shares are as the DFT code divides it among the atoms, and another division would give other shares.", "zero_of_the_shifts": "The blank only adds HfO₂ to HfO₂, which should shift nothing, yet its vacuum step lies 0.26 ± 0.05 V from that of the stack with no layer, for an unknown cause. So the zero of these shifts is unsure by about that much, and those from the blank were mostly more negative than the measured ones.", "threshold_shift_of_all_cells_V": {"mean": -0.331, "standard_error": 0.055, "cells": 119, "mean_from_the_stack_with_no_layer": -0.073}, "r2SCAN": {"vacuum_step_hafnia_less_silica_eV": -1.475, "slab_gap_eV": 1.285, "highest_filled_state_shares": {"Si": 0.01, "O": 0.94, "Hf": 0.04, "Sn": 0.0, "Ce": 0.01}, "lowest_empty_state_shares": {"Si": 0.0, "O": 0.03, "Hf": 0.0, "Sn": 0.0, "Ce": 0.96}, "threshold_shift_V": -0.438, "largest_force_left_eV_per_angstrom": 0.096, "dopants": {"Ce": {"effective_coordination_number": 4.6, "oxygen_bond_angstrom": 2.222, "share_of_its_oxygens_on_Si": 0.56, "share_of_its_oxygens_on_Hf": 0.33}, "Sn": {"effective_coordination_number": 5.1, "oxygen_bond_angstrom": 2.036, "share_of_its_oxygens_on_Si": 0.33, "share_of_its_oxygens_on_Hf": 0.67}}, "Si_O_Si_bridges": 38, "oxygens_on_one_Si": 21, "O_O_bonds": 0}, "structure_from_the_learned_potentials": {"cell_angstrom": [10.5, 10.5, 30.0], "elements": "Si Si O O O O Si Si O Si Si Si O O Si O O O O O Si Si Si O Si Si O O Si Si O Si O O O O O Si Si O O O O O O O O O O O Si O Si O O O Si O O O Si O O O O O O O O Si Si O O O O O O O O Hf Hf O Hf Hf O O Hf O O Hf Hf O O O Hf O O O O O O O Hf O O Hf Hf Hf Hf O O Hf Hf O O O Hf Hf O O O O O O Hf O O Hf Hf O O O O Hf O O Hf O O O Hf O Hf O O O Sn O Ce Sn O O Sn O O Ce O O O O Ce O O O O O Ce Sn", "tags": "010100010111011111010101011000001110111100011011101101011010000110011010122222112222222112211212121211111112222112212221112122121212211111221111111111111111111111111111", "positions_angstrom": [[0.085, 1.847, 6.548], [1.425, 8.569, 9.652], [5.733, 1.923, 9.211], [1.592, 2.637, 11.788], [9.48, 2.924, 5.917], [9.494, 8.159, 6.488], [8.336, 3.964, 6.544], [7.289, 10.287, 17.179], [6.788, 7.422, 6.258], [3.469, 2.511, 11.705], [6.325, 2.063, 10.772], [3.138, 9.763, 11.842], [6.843, 3.628, 5.969], [4.331, 6.242, 11.524], [5.121, 7.637, 11.225], [3.576, 3.909, 12.706], [7.974, 7.95, 18.864], [2.02, 9.19, 12.884], [8.656, 5.58, 6.44], [9.816, 0.497, 11.4], [0.212, 9.227, 6.839], [0.712, 3.927, 11.369], [4.4, 2.756, 8.816], [10.174, 4.526, 12.481], [8.275, 7.118, 6.92], [8.025, 7.586, 10.161], [2.5, 9.618, 10.335], [4.267, 8.167, 5.477], [3.259, 9.254, 6.227], [3.869, 7.798, 8.595], [1.657, 8.867, 6.116], [5.261, 3.991, 6.23], [0.446, 3.88, 15.187], [8.937, 6.422, 10.888], [9.826, 6.617, 14.369], [4.216, 2.88, 5.605], [4.51, 8.892, 12.075], [4.416, 6.085, 19.875], [6.25, 2.39, 16.36], [3.501, 3.091, 10.127], [1.594, 2.156, 5.999], [10.28, 0.24, 6.352], [2.362, 7.375, 9.023], [4.922, 8.104, 9.718], [7.67, 3.204, 16.283], [8.092, 7.309, 8.54], [8.546, 1.346, 9.37], [3.144, 0.87, 12.141], [7.348, 3.364, 10.794], [3.715, 9.208, 7.798], [0.218, 2.272, 15.322], [8.389, 9.158, 10.242], [5.203, 6.975, 6.156], [9.901, 9.173, 13.708], [8.313, 3.641, 8.124], [9.25, 4.275, 19.746], [8.471, 0.243, 10.563], [0.012, 2.103, 8.15], [0.535, 7.995, 10.851], [4.516, 6.73, 7.596], [3.172, 1.799, 6.276], [5.078, 5.465, 5.53], [3.427, 1.845, 7.887], [1.789, 5.191, 11.208], [10.095, 3.627, 10.171], [3.462, 0.288, 5.72], [4.916, 3.97, 7.843], [4.468, 7.128, 16.292], [7.08, 0.699, 11.261], [9.313, 2.744, 9.018], [3.112, 5.388, 12.206], [0.502, 9.185, 8.458], [8.011, 7.206, 16.137], [4.31, 4.291, 22.71], [1.834, 2.535, 24.468], [4.643, 6.04, 24.522], [9.892, 2.533, 24.523], [1.834, 6.038, 24.469], [0.737, 0.197, 18.528], [9.5, 9.612, 19.16], [3.2, 9.537, 22.995], [7.082, 9.539, 24.467], [5.788, 7.786, 24.097], [0.536, 4.282, 24.098], [4.31, 0.788, 22.711], [1.782, 7.788, 22.509], [0.535, 7.784, 24.096], [5.641, 9.77, 20.168], [4.3, 4.934, 18.77], [0.538, 0.783, 24.098], [8.451, 9.536, 22.995], [6.716, 7.369, 11.182], [3.115, 6.323, 20.807], [9.562, 0.785, 22.71], [3.905, 2.942, 19.01], [7.033, 7.784, 22.51], [0.339, 9.546, 20.723], [1.834, 9.536, 24.468], [2.941, 9.458, 20.753], [7.084, 6.039, 24.47], [9.995, 5.367, 17.311], [2.628, 7.84, 18.703], [7.211, 4.317, 20.318], [9.704, 1.74, 14.208], [8.071, 2.475, 20.945], [1.434, 7.81, 20.374], [0.581, 4.004, 20.645], [3.199, 6.04, 22.995], [5.785, 0.786, 24.098], [4.642, 9.536, 24.522], [7.08, 2.536, 24.467], [2.569, 7.637, 16.735], [2.017, 0.874, 17.112], [9.893, 6.034, 24.52], [1.782, 4.287, 22.512], [5.189, 2.994, 15.263], [8.449, 2.534, 22.996], [8.45, 6.034, 22.995], [4.64, 2.54, 24.523], [6.737, 0.841, 16.1], [5.464, 2.404, 17.767], [0.193, 2.184, 16.964], [9.56, 4.282, 22.711], [2.958, 2.475, 20.853], [3.2, 2.539, 22.995], [7.032, 0.786, 22.511], [10.476, 7.914, 18.769], [5.785, 4.288, 24.099], [6.342, 7.012, 17.261], [7.03, 4.288, 22.512], [8.164, 6.24, 20.907], [1.783, 0.789, 22.51], [9.561, 7.785, 22.708], [6.786, 7.867, 20.468], [8.145, 9.57, 20.854], [0.362, 6.108, 20.489], [6.804, 1.024, 20.414], [3.239, 0.882, 18.904], [4.311, 7.788, 22.708], [9.892, 9.534, 24.522], [1.648, 0.757, 20.411], [7.236, 5.52, 18.539], [9.274, 6.216, 19.022], [6.193, 5.395, 15.992], [0.238, 2.086, 20.659], [3.245, 9.68, 17.028], [1.118, 4.151, 17.146], [6.157, 9.137, 17.351], [8.472, 4.935, 15.426], [8.296, 4.751, 11.792], [5.102, 7.462, 19.119], [1.504, 1.198, 15.093], [4.081, 9.428, 18.933], [2.808, 2.783, 17.114], [5.714, 5.868, 20.823], [0.594, 7.206, 12.822], [8.83, 9.736, 16.845], [5.697, 2.74, 20.215], [1.717, 3.997, 19.046], [7.485, 4.901, 13.535], [0.554, 0.466, 13.038], [5.122, 2.242, 11.803], [0.956, 8.371, 15.919], [2.367, 5.598, 16.504], [7.736, 0.467, 18.643], [2.594, 6.21, 13.495], [4.272, 4.865, 15.412], [9.534, 8.354, 15.506]]}, "structure_after_r2SCAN": {"cell_angstrom": [10.5, 10.5, 30.0], "elements": "Si Si O O O O Si Si O Si Si Si O O Si O O O O O Si Si Si O Si Si O O Si Si O Si O O O O O Si Si O O O O O O O O O O O Si O Si O O O Si O O O Si O O O O O O O O Si Si O O O O O O O O Hf Hf O Hf Hf O O Hf O O Hf Hf O O O Hf O O O O O O O Hf O O Hf Hf Hf Hf O O Hf Hf O O O Hf Hf O O O O O O Hf O O Hf Hf O O O O Hf O O Hf O O O Hf O Hf O O O Sn O Ce Sn O O Sn O O Ce O O O O Ce O O O O O Ce Sn", "tags": "010100010111011111010101011000001110111100011011101101011010000110011010122222112222222112211212121211111112222112212221112122121212211111221111111111111111111111111111", "positions_angstrom": [[0.085, 1.847, 6.548], [1.424, 8.574, 9.645], [5.733, 1.923, 9.211], [1.553, 2.699, 11.803], [9.48, 2.924, 5.917], [9.494, 8.159, 6.488], [8.336, 3.964, 6.544], [7.232, 10.632, 17.137], [6.788, 7.422, 6.258], [3.453, 2.555, 11.692], [6.315, 2.086, 10.781], [3.093, 9.813, 11.849], [6.843, 3.628, 5.969], [4.295, 6.296, 11.53], [5.096, 7.689, 11.234], [3.547, 3.956, 12.67], [7.872, 8.326, 18.867], [1.967, 9.267, 12.898], [8.656, 5.58, 6.44], [9.841, 0.53, 11.39], [0.212, 9.227, 6.839], [0.663, 3.981, 11.368], [4.4, 2.756, 8.816], [10.111, 4.551, 12.478], [8.275, 7.118, 6.92], [8.004, 7.616, 10.154], [2.474, 9.632, 10.344], [4.267, 8.167, 5.477], [3.259, 9.254, 6.227], [3.869, 7.798, 8.595], [1.657, 8.867, 6.116], [5.261, 3.991, 6.23], [0.349, 4.175, 15.168], [8.904, 6.45, 10.884], [9.822, 6.844, 14.434], [4.216, 2.88, 5.605], [4.466, 8.939, 12.084], [4.314, 6.481, 19.881], [6.158, 2.73, 16.355], [3.486, 3.111, 10.112], [1.594, 2.156, 5.999], [10.28, 0.24, 6.352], [2.362, 7.375, 9.023], [4.902, 8.135, 9.724], [7.58, 3.542, 16.345], [8.092, 7.309, 8.54], [8.53, 1.366, 9.384], [3.094, 0.922, 12.136], [7.313, 3.411, 10.83], [3.715, 9.208, 7.798], [0.144, 2.561, 15.299], [8.376, 9.187, 10.244], [5.203, 6.975, 6.156], [9.828, 9.364, 13.679], [8.313, 3.641, 8.124], [9.145, 4.663, 19.767], [8.473, 0.269, 10.583], [0.012, 2.103, 8.15], [0.533, 7.998, 10.854], [4.516, 6.73, 7.596], [3.172, 1.799, 6.276], [5.078, 5.465, 5.53], [3.427, 1.845, 7.887], [1.736, 5.254, 11.23], [10.088, 3.648, 10.155], [3.462, 0.288, 5.72], [4.916, 3.97, 7.843], [4.372, 7.465, 16.282], [7.094, 0.742, 11.296], [9.313, 2.744, 9.018], [3.074, 5.432, 12.2], [0.502, 9.185, 8.458], [7.943, 7.518, 16.127], [4.196, 4.689, 22.715], [1.72, 2.933, 24.472], [4.529, 6.438, 24.526], [9.779, 2.931, 24.527], [1.72, 6.436, 24.473], [0.648, 0.569, 18.537], [9.408, 9.993, 19.156], [3.086, 9.935, 22.999], [6.969, 9.937, 24.471], [5.674, 8.184, 24.101], [0.422, 4.681, 24.102], [4.196, 1.186, 22.715], [1.668, 8.186, 22.514], [0.421, 8.182, 24.101], [5.536, 10.172, 20.127], [4.194, 5.319, 18.787], [0.425, 1.182, 24.102], [8.337, 9.934, 22.999], [6.692, 7.422, 11.188], [3.016, 6.722, 20.817], [9.449, 1.183, 22.714], [3.804, 3.328, 19.016], [6.919, 8.182, 22.514], [0.226, 9.94, 20.731], [1.72, 9.934, 24.472], [2.834, 9.851, 20.759], [6.97, 6.437, 24.474], [9.901, 5.715, 17.32], [2.515, 8.2, 18.724], [7.106, 4.704, 20.322], [9.653, 1.961, 14.198], [7.965, 2.859, 20.939], [1.312, 8.189, 20.39], [0.481, 4.396, 20.651], [3.085, 6.438, 23.0], [5.671, 1.184, 24.102], [4.528, 9.934, 24.526], [6.966, 2.934, 24.471], [2.492, 7.996, 16.761], [1.931, 1.232, 17.119], [9.779, 6.432, 24.524], [1.669, 4.685, 22.516], [5.128, 3.346, 15.234], [8.336, 2.932, 23.0], [8.336, 6.433, 22.999], [4.526, 2.938, 24.527], [6.651, 1.193, 16.076], [5.329, 2.765, 17.734], [0.101, 2.495, 16.941], [9.446, 4.68, 22.715], [2.85, 2.869, 20.852], [3.086, 2.937, 22.999], [6.918, 1.184, 22.515], [10.378, 8.294, 18.78], [5.671, 4.686, 24.103], [6.259, 7.384, 17.256], [6.916, 4.686, 22.516], [8.061, 6.638, 20.904], [1.669, 1.187, 22.514], [9.447, 8.184, 22.712], [6.692, 8.258, 20.468], [8.03, 9.977, 20.85], [0.249, 6.496, 20.51], [6.733, 1.4, 20.405], [3.133, 1.272, 18.903], [4.197, 8.187, 22.713], [9.779, 9.932, 24.526], [1.522, 1.161, 20.424], [7.137, 5.905, 18.535], [9.176, 6.592, 19.029], [6.095, 5.732, 16.003], [0.125, 2.483, 20.688], [3.165, 10.03, 17.063], [1.005, 4.495, 17.127], [6.118, 9.47, 17.279], [8.383, 5.247, 15.449], [8.25, 4.812, 11.809], [4.996, 7.859, 19.123], [1.462, 1.52, 15.088], [3.943, 9.808, 18.981], [2.698, 3.161, 17.107], [5.614, 6.263, 20.824], [0.58, 7.343, 12.857], [8.769, 10.077, 16.793], [5.6, 3.115, 20.184], [1.596, 4.373, 19.035], [7.447, 5.145, 13.525], [0.532, 0.642, 13.073], [5.1, 2.259, 11.803], [0.875, 8.733, 15.934], [2.254, 5.967, 16.521], [7.658, 0.811, 18.608], [2.59, 6.26, 13.506], [4.177, 5.202, 15.442], [9.464, 8.645, 15.5]]}, "run_times": ["melt and quench of 2 cells with the learned potential PET-MAD, 64 runs (168 atoms): 2,200 to 5,643 s each on 4 vCPUs (AMD EPYC, Intel Xeon).", "r²SCAN relaxation, 127 runs (168 atoms): 482 to 7,716 s each on 16 vCPUs (AMD EPYC, Intel Xeon).", "HSE06 single point, 4 runs (168 atoms): 494 to 1,278 s each on 16 vCPUs (AMD EPYC, Intel Xeon)."]}